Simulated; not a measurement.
{"formula": "Mn13Si3", "space_group": "P4mm", "property": "surface energy and work function", "of": {"face": "(1 0 0)", "terminations": ["half a plane of Mn2Si2, with 4 Mn at 1.31 Å beneath it as cut", "half a plane of Mn2Si2, with 4 Mn at 1.32 Å beneath it as cut"]}, "method": {"name": "r²SCAN on a slab", "program": "dft", "known_error": "In our r²SCAN tests on four faces of Fe and Ni, work functions were 0.25 to 1.0 eV too low, and Fe's mean surface energy matched measurement; other magnets' are untested."}, "notes": ["The slab was started in the crystal's magnetic order, and no other was tried at the face.", "The surface stress is rough: in our test on one face of a metal, it went from 0.8 to 1.9 N/m with the mesh and the thickness.", "The moments are sizes, for each element's outermost atoms, however deep those lie. Each is within a sphere whose radius is about 0.4 of its atom's shortest bond, so a change in that bond at the face changes the value by that alone.", "The cut leaves half of one plane on each side, and a face that ends in a whole plane can have very different values.", "The cut breaks 34.4 Mn–Mn (2.52 to 2.68 Å) and 29.1 Mn–Si (2.57 to 2.65 Å) bonds per nm², for the two new faces together.", "The slab's two sides differ, so its energy and stress are their means, and any pair of numbers is in the order of the terminations.", "The slab is bare and stoichiometric. A learned potential (PET-OMat) chose its cut and starting positions, from which r²SCAN relaxed it, with its middle held. A reconstruction may have been missed, and no other thickness was tried.", "The remaining notes are on the crystal's structure and ground state.", "r²SCAN can give a metal moments that are too large, or that the real one lacks, and can choose the wrong order.", "r²SCAN's large moments on Mn made several metals' volumes over 5% too large in our tests."], "caution": "The crystal's structure or ground state is in some doubt; see the notes after the results.", "structure": {"cell": {"a": 5.304, "c": 7.131}, "sites": [["Mn", "1a", 0, 0, 0], ["Mn", "1a", 0, 0, 0.4734], ["Mn", "1b", 0.5, 0.5, 0.5038], ["Mn", "2c", 0.5, 0, 0.9878], ["Mn", "4d", 0.2473, 0.2473, 0.7359], ["Mn", "4d", 0.2571, 0.2571, 0.2426], ["Si", "1b", 0.5, 0.5, 0.9826], ["Si", "2c", 0.5, 0, 0.4899]], "relaxed_in": "r²SCAN", "starting_structure": "a calculated one, made by putting other elements into a structure from the Materials Project or the Crystallography Open Database and relaxing it with the learned potential PET-OMat", "slab": {"atoms": 64, "thickness_A": 10.6, "surface_cell": {"a": 5.3, "b": 14.26, "gamma": 90.0}}}, "values": {"mean_surface_energy_J_per_m2": 1.89, "work_function_eV": [4.16, 4.01], "mean_tensile_surface_stress_averaged_over_directions_N_per_m": 0.5, "outer_atoms_move_out_from_slab_middle_A": [{"Mn": 0.29, "Si": 0.01}, {"Mn": 0.2, "Si": -0.13}], "moment_within_spheres_of_topmost_atoms_μB": [{"Mn": 4.07}, {"Mn": 4.12}], "their_moment_within_spheres_in_the_crystal_μB": [{"Mn": 3.15}, {"Mn": 3.51}]}, "ground_state": {"method": "r²SCAN", "program": "dft", "energy_above_hull_meV_per_atom": 60, "magnetic_order": "antiferromagnetic", "kind_of_order_is_decided_in_this_method": false}, "notes_on_the_results": {"notes": ["Another cut of this face gives 1.8 J/m², as the mean of its two sides.", "The remaining notes are on the crystal's structure and ground state.", "The crystal's relaxation began in space group Pm-3m with 16 atoms in the primitive cell, and didn't keep that symmetry.", "The magnetic order is undecided, since the lowest states are too close to rank with confidence."]}, "run_times": {"this_property": ["The learned potential PET-OMat, first guess at the structure, which DFT may not use (32 atoms): 8 s on 4 vCPUs (Intel Xeon).", "The learned potential PET-OMat, screening and relaxations of candidate slabs, 3 runs (at most 96 atoms): from 61 s (1 face) to 79 s (5 faces) on 16 vCPUs, summing to 3.4 min.", "r²SCAN relaxation in a fixed cell, 5 runs (spin-polarised, cell with vacuum): from 70 s (32 atoms, 49 k-points, 5 steps) to 5.1 min (96 atoms, 21 k-points, 7 steps) on 16 vCPUs, summing to 15 min.", "r²SCAN relaxation in a fixed cell (32 atoms, 49 k-points, spin-polarised, cell with vacuum, 9 steps): 5.2 min on 4 vCPUs (Intel Xeon 6975P-C).", "r²SCAN single point, 9 runs (spin-polarised): from 89 s (32 atoms, 121 k-points, cell with vacuum) to 9.7 min (96 atoms, 44 k-points, cell with vacuum) on 16 vCPUs, summing to 37 min.", "Together these used 15 vCPU-hours.", "These runs were for 6 cuts of its faces together."]}}